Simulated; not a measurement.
{"formula": "Sr5Zn2Sn", "space_group": "I4/mcm", "property": "Bader charges", "method": {"name": "r²SCAN, with Bader's analysis of the density", "program": "our DFT code", "known_error": "In our tests on over 100 crystals, our DFT code's and VASP's mean charges of an element differed by 0.01 e in the median, and by about 0.3 e at most, in perchlorates, where our DFT code's match a calculation with all the electrons."}, "notes": ["Sites are numbered by element in the order of the structure's list, and are given only where an element's atoms differ by 0.05 e or more.", "A Bader charge is not an oxidation state: in a salt it's usually smaller, and in an alloy it also counts how the atoms share the space.", "Our own script averages the atoms' charges, and gives any maximum of the density on a bond between two like atoms of a non-metal or metalloid to those atoms.", "Electrons between the atoms, as in an electride, count as an atom's unless the density has a maximum there.", "The values leave out spin–orbit coupling.", "The remaining notes are on the crystal's structure and ground state.", "r²SCAN can give a metal moments that are too large, or that the real one lacks, and can choose the wrong order."], "caution": "The crystal's structure or ground state is in some doubt; see the notes after the results.", "values": {"mean_charges_e": {"Sr": 1.19, "Zn": -1.59, "Sn": -2.71}, "charges_of_unlike_sites_e": {"Sr1": 1.13, "Sr2": 1.2}, "mean_basin_volumes_Å3": {"Sr": 26.0, "Zn": 43.5, "Sn": 70.2}, "electrons_outside_the_atoms_per_formula_unit": 0.06}, "structure": {"cell": {"a": 8.418, "c": 16.311}, "sites": [["Sr", "4c", 0, 0, 0], ["Sr", "16l", 0.1777, 0.6777, 0.1445], ["Zn", "8h", 0.395, 0.895, 0], ["Sn", "4a", 0, 0, 0.25]], "relaxed_in": "r²SCAN", "starting_structure": "a calculated one from the Alexandria database"}, "ground_state": {"method": "r²SCAN", "program": "our DFT code", "energy_above_hull_meV_per_atom": 19, "magnetic_order": "ferromagnetic"}, "notes_on_the_results": {"notes": ["The density has maxima away from the nuclei, whose 0.06 electrons per formula unit belong to no atom.", "The remaining notes are on the crystal's structure and ground state.", "In its magnetic order, a distortion shifts atoms by up to 0.01 Å, which is averaged out in the structure that is given."]}, "run_times": {"this_property": ["Our DFT code, r²SCAN single point with Bader charges, 2 runs (16 atoms, 147 k-points, spin-polarised): 2.2 to 3.4 min each on 16 vCPUs (AMD EPYC)."]}}